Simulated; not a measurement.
{"formula": "Ge4Sb2Te7", "space_group": "R-3m", "property": "Seebeck coefficient against doping and temperature", "of": {"carriers": "electrons"}, "method": {"name": "Boltzmann equation at a constant relaxation time, on HSE06's bands with spin–orbit coupling, as our own script fitted them to its levels and r²SCAN's", "program": "The DFT code and BoltzTraP2 26.3.1", "known_error": "In our tests on five undoped semimetals at 300 K, it had the wrong sign in two, and missed the measured coefficients by 8 to 79 μV/K, while it gave another, Fe₂VAl, a false gap of about 1 eV. In later tests with the DFT code on ScAs and WSi₂, whose bands overlap by over 1 eV, it had the right signs, and missed their small coefficients by up to 7 μV/K. In our tests on 16 doped crystals with gaps under 1 eV in r²SCAN, it missed 66 measured coefficients by 20 μV/K in the median, and nine in ten by under 70."}, "notes": ["BoltzTraP2 interpolated the bands from 98 k-points that symmetry leaves distinct, and misses further points near the edges by about 14 meV.", "The undoped values hang on the gap, and the coefficient above all on the assumption that electrons and holes have the same relaxation time. At 300 K they hold only for a perfect crystal, since a real one's defects can outnumber so few carriers.", "Each mass is that of one parabolic band with as many electrons and the same conductivity or Seebeck coefficient. Those are of the electrons alone, and count the undoped crystal's own among them.", "The values without an axis are for grains of all orientations side by side.", "While one sign of carrier conducts, the coefficient depends on how the relaxation time changes with energy, and not on its length. The second set of values has scattering in proportion to the density of states, which in doped crystals missed measurements by more, nearly always falling short, and sometimes had the wrong sign.", "Doping only moves the Fermi level in the static crystal's bands, which is crude at 10²¹ per cm³. Phonon drag and polarons are left out, and whether the crystal can be so doped or so heated isn't calculated.", "The remaining notes are on the crystal's structure and ground state.", "The ground state's two gaps alone don't show whether spin–orbit coupling has inverted the bands.", "Without spin–orbit coupling, a narrow gap in r²SCAN+rVV10 of a compound of Sb, Te, Hg or Tl can be too wide as well as too narrow.", "With spin–orbit coupling a gap in r²SCAN+rVV10 is usually too narrow, unless the bands are inverted, so it needn't be nearer the real one than the gap without."], "caution": "Some of these results are doubtful; see the notes after them.", "structure": {"cell": {"a": 4.23, "c": 72.338}, "sites": [["Ge", "6c", 0, 0, 0.0708], ["Ge", "6c", 0, 0, 0.3098], ["Sb", "6c", 0, 0, 0.4553], ["Te", "3a", 0, 0, 0], ["Te", "6c", 0, 0, 0.1456], ["Te", "6c", 0, 0, 0.2394], ["Te", "6c", 0, 0, 0.3804]], "relaxed_in": "r²SCAN+rVV10", "starting_structure": "a calculated one, made by putting other elements into a structure from the Materials Project or the Crystallography Open Database and relaxing it with the learned potential PET-OMat"}, "values": {"seebeck_coefficient_microvolt_per_K": null}, "ground_state": {"method": "r²SCAN+rVV10", "program": "dft", "energy_above_hull_meV_per_atom": 27, "magnetic_order": "none"}, "notes_on_the_results": {"notes": ["The interpolation misses further points near the edges by about 14 meV, which is more than our check allows. So the figures are only a guide, and aren't counted as this crystal's values.", "The bands are r²SCAN's, corrected by a fit to HSE06's own levels at 46 k-points. Near the edges the fit misses a point that is left out of it by about 14 meV, on average.", "The bands have a gap of 0.29 eV, against a gap of 0.07 eV in r²SCAN with spin–orbit coupling. HSE06 was made self-consistent on a thin k-mesh, which can widen a narrow gap by about 0.05 eV.", "Within 0.3 eV of their bottom, the conduction bands have minima at Γ (one valley) and at the zone-boundary point k = (0, 0.5, 1) (3 valleys, 0.26 eV higher). Here k is in the reciprocal axes of the conventional cell. Valleys with a barrier of under 15 meV between them count as one.", "The undoped crystal's own electrons and holes change the coefficient by 10 μV/K or more up to 10¹⁹ per cm³ at 600 K and up to 10¹⁹ at 900 K, and the second set's often at heavier doping and lower temperature too. Those values, of which some even have their sign reversed, hang on the gap, and on giving electrons and holes the same relaxation time.", "The highest power factor is sought among the dopings of 10¹⁷ to 10²¹ per cm³ that give the coefficient the carriers' own sign, and leave the Fermi level within 0.5 eV of the gap. At 300, 600 and 900 K it is still rising at one of those limits. At 300 and 600 K its coefficient is under 100 μV/K in size, so the carriers' own conduction of heat would leave a poor thermoelectric."]}, "run_times": {"this_property": ["r²SCAN single point, 2 runs (13 atoms): 7 s (49 k-points) and 11 s (121 k-points) on 4 vCPUs (AMD EPYC).", "r²SCAN single point with band energies (13 atoms, 64 k-points, bands at 58 k-points): 9 s on 16 vCPUs (AMD EPYC).", "r²SCAN single point with band energies, 2 runs (13 atoms, 64 k-points): 22 s (bands at 3 k-points) and 49 s (bands at 37 k-points) on 4 vCPUs (Intel Xeon).", "r²SCAN+SOC single point with band energies, 5 runs (13 atoms, 49 k-points): from 13 s (bands at 18 k-points) to 2.4 min (bands at 58 k-points) on 16 vCPUs (AMD EPYC), summing to 3.5 min.", "Gaussian-process model of a hybrid's correction to the bands, 4 runs: 1 s each on 4 vCPUs (Intel Xeon), summing to 4 s.", "HSE06+SOC single point with band energies, 7 runs (13 atoms, 16 k-points, bands at 6 k-points, light settings): 86 s to 3.8 min each on 32 vCPUs, summing to 13 min.", "BoltzTraP2, band interpolation and Boltzmann transport (13 atoms, 14 bands, 98 irreducible k-points): 6 s on 4 vCPUs (Intel Xeon).", "BoltzTraP2, band interpolation and search for valleys (13 atoms, 14 bands, 98 irreducible k-points): 6 s on 4 vCPUs (Intel Xeon).", "Together these used 8.2 vCPU-hours."]}}